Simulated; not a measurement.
{"formula": "C27H29NO6S", "space_group": "P1", "property": "effective masses", "method": {"name": "r²SCAN+rVV10 without spin–orbit coupling or phonons, as the bare bands' conductivity masses, averaged over each edge's carriers at 300 K", "program": "The DFT code and BoltzTraP2 26.3.1"}, "notes": ["A carrier's mass is the harmonic mean over directions.", "The distance to the next band is the least at one k-point, among the states within 0.1 eV of the edge.", "A density-of-states mass gives the effective density of states at 300 K, and can lie under the conductivity mass where a band isn't parabolic.", "Values are capped at 50 mₑ. A heavier mass is only rough, and the interpolation's noise can make it far too light.", "Coordinates of k are in the reciprocal axes of the conventional cell.", "The remaining notes are on the crystal's structure and ground state.", "In a crystal of molecules, the gap in r²SCAN+rVV10 was typically 35 to 45% narrower than by G₀W₀ in our tests."], "structure": {"cell": {"a": 5.665, "b": 8.116, "c": 12.896, "alpha": 89.5, "beta": 79.7, "gamma": 80.24}, "sites": [["C", "1a", 0, 0, 0], ["C", "1a", -0.0041, 0.5889, 0.4776], ["C", "1a", 0.0436, 0.8377, 0.9576], ["C", "1a", 0.0564, 0.5486, 0.2612], ["C", "1a", 0.1405, 0.0393, 0.0826], ["C", "1a", 0.1163, 1.0014, 0.6062], ["C", "1a", 0.2019, 0.4278, 0.3271], ["C", "1a", 0.183, 0.0188, 0.4983], ["C", "1a", 0.2476, 0.2545, 0.2768], ["C", "1a", 0.2524, 0.0558, 0.675], ["C", "1a", 0.3123, 0.2601, 0.1536], ["C", "1a", 0.3662, 0.431, 0.1162], ["C", "1a", 0.3854, 0.0928, 0.4604], ["C", "1a", 0.4537, 0.1298, 0.6359], ["C", "1a", 0.4524, 0.6261, 0.7008], ["C", "1a", 0.5208, 0.1503, 0.528], ["C", "1a", 0.5459, 0.5174, 0.7731], ["C", "1a", 0.5981, 0.6536, 0.6056], ["C", "1a", 0.662, 0.6015, 0.0892], ["C", "1a", 0.6854, 0.0736, 0.8947], ["C", "1a", 0.7278, 0.9113, 0.8539], ["C", "1a", 0.7872, 0.4366, 0.7504], ["C", "1a", 0.8229, 0.1183, 0.966], ["C", "1a", 0.838, 0.5712, 0.5824], ["C", "1a", 0.9102, 0.794, 0.8849], ["C", "1a", 0.9325, 0.4635, 0.6552], ["C", "1a", 1.0003, 0.7195, 0.3148], ["H", "1a", -0.0418, 0.272, 0.1344], ["H", "1a", -0.0407, 0.944, 0.6367], ["H", "1a", 0.0767, 0.9759, 0.1557], ["H", "1a", 0.0816, 0.2006, 0.2982], ["H", "1a", 0.0788, 0.975, 0.4445], ["H", "1a", 0.1195, 0.3996, 0.6365], ["H", "1a", 0.1716, 0.7651, 0.3164], ["H", "1a", 0.1695, 0.6284, 0.4859], ["H", "1a", 0.1819, 0.7451, 0.9834], ["H", "1a", 0.1998, 0.0402, 0.7592], ["H", "1a", 0.332, 0.9834, 0.0575], ["H", "1a", 0.2656, 0.6904, 0.7185], ["H", "1a", 0.3736, 0.4703, 0.3332], ["H", "1a", 0.3731, 0.4336, 0.0306], ["H", "1a", 0.4795, 0.1717, 0.1259], ["H", "1a", 0.4306, 0.496, 0.8471], ["H", "1a", 0.5595, 0.1735, 0.6889], ["H", "1a", 0.5265, 0.7385, 0.5492], ["H", "1a", 0.5624, 0.7147, 0.1324], ["H", "1a", 0.6274, 0.6062, 0.0082], ["H", "1a", 0.5424, 0.1661, 0.8721], ["H", "1a", 0.6758, 0.2093, 0.4967], ["H", "1a", 0.6206, 0.8753, 0.7989], ["H", "1a", 0.8558, 0.5929, 0.0877], ["H", "1a", 0.7917, 0.2459, 0.9963], ["H", "1a", 0.8624, 0.3519, 0.8063], ["H", "1a", 0.8835, 0.8079, 0.2741], ["H", "1a", 0.8851, 0.5029, 0.2593], ["H", "1a", 0.9445, 0.6672, 0.8533], ["O", "1a", 0.0532, 0.4269, 0.4286], ["O", "1a", 0.1808, 0.5653, 0.1566], ["O", "1a", 0.4734, 0.9479, 0.2741], ["O", "1a", 0.591, 0.4544, 0.1386], ["O", "1a", 0.7055, 0.1719, 0.3042], ["O", "1a", 0.8685, 0.7069, 0.4187], ["N", "1a", 0.1283, 0.2177, 0.0986], ["S", "1a", 0.4788, 0.1072, 0.3228]], "relaxed_in": "r²SCAN+rVV10", "starting_structure": "a measured one from the Crystallography Open Database"}, "values": {"electron_mass_mₑ": 6.8, "electron_masses_by_direction_mₑ": {"along a": 2.4, "at 5° from the normal to the ac plane": "over 50", "at 3° from the normal to the ab plane": "over 50"}, "electron_density_of_states_mass_mₑ": 6.5, "effective_density_of_conduction_states_at_300_K_per_cm3": 4.2e+20, "conduction_bottom_at": "zone-boundary point k = (0.5, 0, 0)", "distance_to_the_next_conduction_band_eV": 0.46, "hole_mass_mₑ": 31, "hole_masses_by_direction_mₑ": {"along b": 12, "at 10° from c": "over 50", "at 10° from the normal to the bc plane": "over 50"}, "hole_density_of_states_mass_mₑ": 12, "effective_density_of_valence_states_at_300_K_per_cm3": 1.1e+21, "valence_top_at": "zone-boundary point k = (0, 0, 0.5)", "distance_to_the_next_valence_band_eV": 0.65}, "ground_state": {"method": "r²SCAN+rVV10", "program": "dft", "energy_above_hull_meV_per_atom": 219, "magnetic_order": "none"}, "notes_on_the_results": {"notes": ["Electrons, whose edge lies at the zone-boundary point k = (0.5, 0, 0): 2.39 mₑ along a, 56 at 5° from the normal to the ac plane and 340 at 3° from the normal to the ab plane, with a harmonic mean of 6.82. Their density-of-states mass, with all bands and valleys, is 6.51 mₑ. At the edge's own wavevector, the next band lies 0.67 eV higher. Among the states within 0.1 eV of the edge, that vertical distance falls to about 0.46 eV.", "Holes, whose edge lies at the zone-boundary point k = (0, 0, 0.5): 11.7 mₑ along b, 130 at 10° from c and 270 at 10° from the normal to the bc plane, with a harmonic mean of 31.0. Their density-of-states mass, with all bands and valleys, is 12.4 mₑ. At the edge's own wavevector, the next band lies 0.79 eV lower. Among the states within 0.1 eV of the edge, that vertical distance falls to about 0.65 eV.", "The remaining notes are on the crystal's structure and ground state.", "Its volume ends 6% smaller than in the measured structure from which it began. The calculation leaves out thermal and zero-point expansion."], "on_the_method": {"known_error": "We have no test on crystals of molecules or on bands as narrow as its electrons' and holes', whose masses depend strongly on the functional, and whose real carriers often hop as small polarons."}}, "run_times": {"this_property": ["r²SCAN+rVV10 single point with band energies, 4 runs (64 atoms, 18 k-points): from 46 s (bands at 58 k-points) to 7.5 min (bands at 320 k-points) on 16 vCPUs (Intel Xeon), summing to 14 min.", "BoltzTraP2, band interpolation and Boltzmann transport (64 atoms, 3 bands, 220 irreducible k-points): 2 s on 4 vCPUs (AMD EPYC).", "Together these used 3.8 vCPU-hours."]}}